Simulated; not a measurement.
{"material": "amorphous SiO₂/largely crystalline HfO₂ with an oxide layer of Ge, at 10.9×10¹⁴ cations/cm²", "family": "thinner and thicker dipole layers between amorphous silica and largely crystalline hafnia", "design": {"dopant": "Ge", "codopant": null, "share": 50, "cations": 12}, "added_cations_1e14_per_cm2": {"Ge": 10.88}, "method": "Learned potentials made this structure. NEP89 quenched the two films, and PET-MAD relaxed them, and then, with every mass set to 25 u, melted the middle of the stack at 5000 K, held it at 3200 K for 4.5 ps, cooled it to 1400 K in 9 ps and then to 100 K, and relaxed it. r²SCAN at 500 eV (PAW, Γ point, dipole correction) then relaxed it for up to 12 steps, towards 0.12 eV/Å. Atoms tagged 0 stayed where the potentials put them, and those tagged 2 moved as one body. The undoped stacks' and crystalline oxides' values were calculated beforehand in the DFT code, with the same PAW files. A threshold shift is the vacuum step of a blank, which is the same stack with a layer of HfO₂, less this stack's. The blank's layer has as many cations as this one. What HSE06 adds to the blank is taken from a blank with eight. No cell was tested for whether bonds still join the silica to the hafnia.", "check_against_measurements": "At this dose the method failed its check. With La, Al and Y, mean shifts from the blank were 0.37 V off, where predicting no shift gives 0.29, though the three came out in the measured order. From the stack with no layer, which wasn't the check's zero, they were 0.20 V off. The measured values were interpolated or scaled from other doses, and the other elements and quantities are unchecked at this one. No measured shift was compared for Ge.", "limits": "There is no silicon channel, gate metal or fixed charge, and the layer was put at the interface by hand. The potentials have no explicit long-range electrostatics. PET-MAD's energies favour large dipoles more than r²SCAN's do, so it probably exaggerates differences between layers. The slab's free faces can set its gap. The melt's height is fixed by an assumed volume for each oxide, which the added thickness mostly repeats.", "note": "This is one small glass. Its step scatters from glass to glass by 0.6 to 1.2 V, depending on the layer, so only the mean of many is a prediction. A state's shares are as the DFT code divides it among the atoms, and another division would give other shares.", "zero_of_the_shifts": "The blank only adds HfO₂ to HfO₂, which should shift nothing, yet its vacuum step lies 0.41 ± 0.05 V from that of the stack with no layer, for an unknown cause. So the zero of these shifts is unsure by about that much, and those from the blank were mostly more negative than the measured ones. This layer's mean shift is negative from the blank and positive from the stack with no layer, so the calculation doesn't show which way it moves a threshold.", "threshold_shift_of_all_cells_V": {"mean": -0.323, "standard_error": 0.074, "cells": 127, "mean_from_the_stack_with_no_layer": 0.088}, "r2SCAN": {"vacuum_step_hafnia_less_silica_eV": -0.769, "slab_gap_eV": 3.32, "highest_filled_state_shares": {"O": 0.96, "Si": 0.0, "Hf": 0.03, "Ge": 0.01}, "lowest_empty_state_shares": {"O": 0.35, "Si": 0.02, "Hf": 0.0, "Ge": 0.63}, "threshold_shift_V": -1.176, "largest_force_left_eV_per_angstrom": 0.165, "dopants": {"Ge": {"effective_coordination_number": 3.89, "oxygen_bond_angstrom": 1.767, "share_of_its_oxygens_on_Si": 0.24, "share_of_its_oxygens_on_Hf": 0.39}}, "Si_O_Si_bridges": 43, "oxygens_on_one_Si": 10, "O_O_bonds": 1}, "structure_from_the_learned_potentials": {"cell_angstrom": [10.5, 10.5, 30.0], "elements": "O O O O O Si Si O O O O O O O Si O O Si O O O Si Si Si Si O O Si O O O Si O Si O O O O O O O Si O O O Si O Si O O Si Si O O Si O Si O O Si Si O O O Si O Si O O Si O Si Hf Hf Hf Hf Hf O O O O Hf O O Hf O Hf Hf Hf O O O O Hf O Hf O O O O O O O O O O O O O O O Hf Hf O Hf O Hf O O O Hf O Hf O O O O Hf O Hf O Hf Hf Hf O O O O O O O O O Hf O O O O O O Ge O O O O O Ge Ge O Ge Ge O O O O O Ge O Ge Ge Ge Ge O O O Ge O O Ge O", "tags": "111011110011111000011110100010110000011011011000010000010010110001100001212121212122212122111222111222212211211212212212111122111111212212212211111111111111111111111111111111111111", "positions_angstrom": [[9.68, 9.686, 12.27], [2.991, 9.906, 10.411], [2.089, 4.704, 9.872], [6.349, 4.383, 5.548], [6.774, 9.126, 8.842], [3.753, 7.256, 12.237], [1.547, 5.554, 11.148], [5.17, 7.15, 11.463], [3.03, 7.819, 5.9], [0.044, 4.913, 8.278], [0.276, 0.084, 9.913], [7.399, 2.541, 11.629], [7.086, 9.33, 11.442], [6.155, 4.759, 10.876], [3.009, 10.22, 12.01], [4.617, 9.996, 6.069], [5.6, 1.878, 5.554], [1.66, 4.864, 8.335], [2.139, 3.711, 7.302], [2.478, 6.884, 11.292], [7.798, 6.67, 11.514], [5.982, 3.253, 11.298], [2.565, 9.723, 8.846], [7.954, 4.515, 5.812], [6.395, 6.327, 10.794], [3.749, 8.804, 8.249], [10.024, 2.492, 7.234], [2.183, 3.877, 5.682], [5.284, 2.446, 10.115], [4.959, 3.397, 7.628], [1.499, 0.185, 12.34], [8.618, 2.039, 10.691], [3.728, 3.622, 5.252], [8.817, 10.15, 5.948], [9.662, 0.844, 5.217], [1.021, 2.878, 5.086], [1.15, 9.013, 8.247], [5.061, 3.257, 12.597], [6.461, 6.583, 9.208], [2.187, 6.271, 7.74], [9.09, 4.597, 13.15], [4.244, 2.279, 13.576], [5.723, 0.973, 8.027], [9.132, 8.74, 9.682], [2.597, 0.723, 8.093], [6.803, 7.678, 8.099], [1.872, 5.429, 5.273], [10.202, 9.527, 8.731], [5.679, 7.827, 6.93], [3.866, 0.946, 12.684], [5.149, 3.364, 6.0], [10.038, 2.383, 5.606], [9.385, 9.998, 7.45], [8.171, 4.303, 7.428], [5.798, 0.552, 6.445], [3.234, 1.674, 9.001], [9.48, 3.697, 8.176], [8.848, 3.365, 5.066], [9.864, 1.709, 11.673], [4.233, 8.568, 6.735], [7.768, 9.608, 10.0], [9.047, 3.166, 9.632], [7.244, 10.468, 6.065], [8.555, 5.945, 5.296], [9.135, 7.288, 6.015], [1.694, 4.605, 12.432], [4.786, 2.135, 8.636], [8.223, 7.359, 7.374], [0.26, 7.228, 6.193], [1.817, 6.752, 6.228], [8.934, 8.699, 5.214], [0.121, 0.283, 11.524], [0.855, 1.278, 24.498], [4.954, 4.912, 20.846], [3.449, 3.028, 23.413], [10.203, 8.388, 20.872], [8.698, 6.528, 23.39], [3.6, 3.255, 21.156], [2.333, 4.776, 23.117], [6.308, 6.505, 20.938], [7.578, 4.779, 23.105], [2.428, 3.204, 19.489], [4.82, 3.032, 24.886], [7.262, 10.022, 24.923], [6.114, 1.276, 24.509], [8.35, 9.169, 17.129], [3.45, 6.53, 23.41], [7.444, 3.181, 19.271], [8.696, 10.028, 23.389], [2.006, 3.025, 24.934], [8.934, 8.173, 19.372], [1.342, 5.097, 19.853], [3.486, 1.126, 19.565], [6.115, 4.778, 24.506], [10.064, 3.027, 24.865], [0.859, 4.775, 24.5], [1.374, 7.738, 20.128], [6.683, 1.239, 19.256], [8.832, 2.866, 21.014], [4.859, 1.284, 22.927], [4.86, 8.278, 22.926], [7.263, 6.528, 24.92], [2.005, 6.528, 24.926], [8.872, 10.078, 21.243], [7.579, 8.277, 23.102], [10.106, 1.281, 22.908], [6.095, 3.093, 20.895], [4.831, 5.599, 16.438], [10.107, 8.282, 22.91], [3.797, 6.17, 13.461], [0.008, 1.27, 16.256], [6.116, 8.275, 24.504], [7.608, 6.641, 19.335], [7.263, 3.029, 24.922], [0.858, 8.279, 24.497], [3.739, 6.532, 21.342], [3.448, 10.031, 23.409], [4.819, 10.031, 24.881], [3.714, 9.823, 21.302], [2.004, 10.028, 24.93], [2.48, 9.816, 19.572], [9.298, 6.533, 21.313], [5.13, 1.244, 20.764], [6.189, 10.007, 21.002], [10.065, 6.529, 24.864], [4.819, 6.529, 24.886], [5.933, 8.198, 15.729], [5.02, 8.217, 20.762], [9.429, 0.34, 18.889], [10.277, 9.987, 17.076], [9.633, 5.137, 16.025], [10.144, 4.623, 20.829], [8.696, 3.028, 23.39], [10.255, 1.274, 20.636], [2.331, 1.28, 23.115], [10.107, 4.776, 22.912], [1.452, 9.576, 17.907], [2.334, 8.281, 23.116], [4.857, 4.782, 22.927], [3.552, 8.828, 12.69], [10.063, 10.034, 24.863], [7.578, 1.277, 23.111], [7.439, 6.424, 17.384], [7.638, 9.927, 19.488], [8.895, 2.805, 17.952], [3.654, 5.262, 19.094], [0.956, 10.16, 20.852], [7.856, 9.361, 14.193], [6.797, 0.561, 16.307], [6.071, 4.797, 19.017], [7.176, 9.412, 15.919], [0.875, 2.941, 21.02], [8.682, 4.899, 19.461], [8.098, 0.698, 9.926], [7.108, 5.724, 14.726], [7.912, 2.944, 14.964], [4.858, 4.374, 17.706], [2.338, 6.571, 19.196], [10.488, 9.228, 15.199], [6.624, 10.199, 12.886], [6.562, 2.216, 15.819], [10.48, 5.963, 11.005], [3.599, 8.065, 19.192], [1.7, 5.568, 15.09], [3.09, 3.22, 14.226], [6.362, 8.352, 19.14], [6.316, 6.495, 16.104], [1.106, 3.811, 17.373], [9.601, 8.873, 13.809], [8.477, 4.615, 14.807], [9.254, 6.082, 12.245], [10.498, 2.434, 17.517], [9.747, 7.181, 13.509], [5.188, 1.866, 14.802], [0.971, 1.804, 18.881], [0.811, 5.342, 16.555], [3.73, 3.098, 17.886], [1.425, 6.59, 17.602], [2.655, 4.873, 13.858], [6.307, 3.253, 17.195]]}, "structure_after_r2SCAN": {"cell_angstrom": [10.5, 10.5, 30.0], "elements": "O O O O O Si Si O O O O O O O Si O O Si O O O Si Si Si Si O O Si O O O Si O Si O O O O O O O Si O O O Si O Si O O Si Si O O Si O Si O O Si Si O O O Si O Si O O Si O Si Hf Hf Hf Hf Hf O O O O Hf O O Hf O Hf Hf Hf O O O O Hf O Hf O O O O O O O O O O O O O O O Hf Hf O Hf O Hf O O O Hf O Hf O O O O Hf O Hf O Hf Hf Hf O O O O O O O O O Hf O O O O O O Ge O O O O O Ge Ge O Ge Ge O O O O O Ge O Ge Ge Ge Ge O O O Ge O O Ge O", "tags": "111011110011111000011110100010110000011011011000010000010010110001100001212121212122212122111222111222212211211212212212111122111111212212212211111111111111111111111111111111111111", "positions_angstrom": [[9.617, 9.692, 12.369], [2.949, 9.816, 10.424], [2.138, 4.585, 9.834], [6.349, 4.383, 5.548], [6.792, 9.141, 8.809], [3.703, 7.126, 12.294], [1.591, 5.332, 11.167], [5.202, 7.181, 11.606], [3.03, 7.819, 5.9], [0.044, 4.913, 8.278], [0.25, 0.044, 9.954], [7.409, 2.632, 11.598], [7.097, 9.244, 11.421], [5.982, 4.781, 10.89], [2.94, 10.111, 12.023], [4.617, 9.996, 6.069], [5.6, 1.878, 5.554], [1.66, 4.864, 8.335], [2.139, 3.711, 7.302], [2.498, 6.683, 11.301], [7.817, 6.55, 11.531], [5.957, 3.253, 11.299], [2.557, 9.7, 8.857], [7.954, 4.515, 5.812], [6.375, 6.315, 10.838], [3.749, 8.804, 8.249], [10.024, 2.492, 7.234], [2.183, 3.877, 5.682], [5.298, 2.439, 10.101], [4.959, 3.397, 7.628], [1.46, 0.138, 12.362], [8.605, 2.035, 10.704], [3.728, 3.622, 5.252], [8.817, 10.15, 5.948], [9.662, 0.844, 5.217], [1.021, 2.878, 5.086], [1.15, 9.013, 8.247], [5.033, 3.161, 12.587], [6.441, 6.631, 9.257], [2.187, 6.271, 7.74], [9.035, 4.47, 13.154], [4.309, 2.094, 13.547], [5.723, 0.973, 8.027], [9.13, 8.722, 9.669], [2.588, 0.71, 8.126], [6.803, 7.678, 8.099], [1.872, 5.429, 5.273], [10.202, 9.527, 8.731], [5.679, 7.827, 6.93], [3.875, 0.805, 12.618], [5.149, 3.364, 6.0], [10.038, 2.383, 5.606], [9.385, 9.998, 7.45], [8.171, 4.303, 7.428], [5.798, 0.552, 6.445], [3.246, 1.645, 9.03], [9.48, 3.697, 8.176], [8.848, 3.365, 5.066], [9.846, 1.692, 11.682], [4.233, 8.568, 6.735], [7.767, 9.594, 10.002], [9.056, 3.134, 9.615], [7.244, 10.468, 6.065], [8.555, 5.945, 5.296], [9.135, 7.288, 6.015], [1.827, 4.359, 12.418], [4.786, 2.132, 8.638], [8.223, 7.359, 7.374], [0.26, 7.228, 6.193], [1.817, 6.752, 6.228], [8.934, 8.699, 5.214], [0.065, 0.246, 11.576], [0.738, 0.618, 24.542], [4.89, 4.26, 20.901], [3.333, 2.368, 23.458], [10.119, 7.768, 20.923], [8.581, 5.868, 23.434], [3.531, 2.587, 21.21], [2.216, 4.116, 23.162], [6.227, 5.84, 21.02], [7.461, 4.118, 23.15], [2.36, 2.572, 19.55], [4.704, 2.372, 24.931], [7.146, 9.362, 24.968], [5.998, 0.616, 24.554], [8.2, 8.685, 17.233], [3.334, 5.869, 23.455], [7.335, 2.532, 19.24], [8.579, 9.367, 23.433], [1.89, 2.365, 24.979], [8.894, 7.582, 19.392], [1.238, 4.447, 19.86], [3.306, 0.513, 19.61], [5.998, 4.117, 24.551], [9.948, 2.367, 24.909], [0.742, 4.115, 24.544], [1.318, 7.114, 20.213], [6.524, 0.597, 19.24], [8.744, 2.208, 21.017], [4.743, 0.624, 22.972], [4.743, 7.618, 22.971], [7.147, 5.868, 24.965], [1.888, 5.868, 24.971], [8.776, 9.428, 21.292], [7.462, 7.617, 23.147], [9.99, 0.621, 22.953], [6.016, 2.441, 20.919], [4.752, 5.116, 16.524], [9.991, 7.622, 22.954], [3.797, 6.026, 13.492], [-0.066, 0.752, 16.302], [6.0, 7.615, 24.549], [7.59, 6.009, 19.459], [7.146, 2.369, 24.967], [0.742, 7.619, 24.542], [3.627, 5.876, 21.374], [3.331, 9.371, 23.454], [4.702, 9.371, 24.926], [3.621, 9.185, 21.335], [1.887, 9.368, 24.975], [2.392, 9.136, 19.623], [9.176, 5.888, 21.308], [4.999, 0.624, 20.796], [6.082, 9.403, 21.058], [9.949, 5.869, 24.909], [4.702, 5.869, 24.931], [5.836, 7.797, 15.875], [4.944, 7.573, 20.832], [9.284, -0.152, 18.963], [10.146, 9.53, 17.188], [9.595, 5.07, 15.955], [10.063, 3.951, 20.874], [8.579, 2.368, 23.434], [10.175, 0.685, 20.708], [2.215, 0.62, 23.159], [9.99, 4.116, 22.956], [1.332, 9.079, 17.977], [2.217, 7.621, 23.161], [4.741, 4.122, 22.971], [3.38, 8.685, 12.711], [9.946, 9.373, 24.908], [7.462, 0.617, 23.156], [7.354, 5.861, 17.492], [7.536, 9.321, 19.557], [8.663, 2.304, 17.736], [3.588, 4.628, 19.169], [0.844, 9.532, 20.844], [7.766, 8.78, 14.164], [7.03, 0.191, 16.054], [5.984, 4.147, 19.056], [7.148, 8.964, 15.919], [0.828, 2.298, 21.179], [8.602, 4.215, 19.5], [8.073, 0.684, 9.958], [7.016, 5.468, 14.781], [7.963, 2.732, 14.942], [4.753, 3.812, 17.732], [2.287, 5.936, 19.288], [10.313, 8.833, 15.285], [6.266, 9.324, 12.955], [6.664, 1.858, 15.733], [10.509, 5.646, 10.988], [3.543, 7.416, 19.239], [1.702, 5.325, 15.08], [3.216, 3.029, 14.314], [6.314, 7.692, 19.271], [6.216, 6.08, 16.244], [0.954, 3.329, 17.067], [9.569, 8.664, 13.784], [8.432, 4.426, 14.813], [9.289, 5.903, 12.21], [10.325, 2.036, 17.432], [9.998, 7.076, 13.262], [5.363, 1.514, 14.604], [0.681, 1.524, 18.911], [0.774, 4.967, 16.506], [3.596, 2.541, 17.896], [1.434, 6.056, 17.685], [2.722, 4.659, 13.89], [6.158, 2.695, 17.165]]}, "run_times": ["melt and quench of 2 cells with the learned potential PET-MAD, 64 runs (180 atoms): 3,212 to 9,440 s each on 4 vCPUs (AMD EPYC, Intel Xeon).", "r²SCAN relaxation, 128 runs (180 atoms): 86 to 940 s each on 16 vCPUs (AMD EPYC, Intel Xeon).", "HSE06 single point, 4 runs (180 atoms): 495 to 1,134 s each on 16 vCPUs (AMD EPYC)."]}